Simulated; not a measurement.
{"formula": "CaAgSeI", "space_group": "R-3m", "property": "effective masses", "method": {"name": "r²SCAN+rVV10 without spin–orbit coupling or phonons, as the bare bands' conductivity masses, averaged over each edge's carriers at 300 K", "program": "The DFT code and BoltzTraP2 26.3.1", "known_error": "In our tests against HSE06 with spin–orbit coupling, r²SCAN's mean masses were 8% off for the electrons of 12 semiconductors and 13% off for the holes of nine, which were mostly too light."}, "notes": ["A carrier's mass is the harmonic mean over directions.", "The distance to the next band is the least at one k-point, among the states within 0.1 eV of the edge.", "Spin–orbit coupling on its heavy atoms can change the masses markedly.", "Coordinates of k are in the reciprocal axes of the conventional cell.", "The remaining notes are on the crystal's structure and ground state.", "r²SCAN+rVV10 puts Cu's and Ag's filled d levels too high, so such a compound's gap is typically 0.6 to 1.1 eV too narrow, and can close."], "values": {"electron_mass_mₑ": 0.39, "electron_masses_by_direction_mₑ": {"in the ab plane": 0.37, "along c": 0.44}, "electron_density_of_states_mass_mₑ": 0.36, "effective_density_of_conduction_states_at_300_K_per_cm3": 5.5e+18, "conduction_bottom_at": "Γ", "distance_to_the_next_conduction_band_eV": 0.94, "hole_mass_mₑ": 1.1, "hole_masses_by_direction_mₑ": {"in the ab plane": 1.7, "along c": 0.7}, "hole_density_of_states_mass_mₑ": 2.8, "effective_density_of_valence_states_at_300_K_per_cm3": 1.2e+20, "valence_top_at": "near k = (0.08, 0.02, 0)", "distance_to_the_next_valence_band_eV": 0.0}, "structure": {"cell": {"a": 4.351, "c": 42.385}, "sites": [["Ag", "6c", 0, 0, 0.1855], ["Ca", "6c", 0, 0, 0.4175], ["Se", "6c", 0, 0, 0.1212], ["I", "6c", 0, 0, 0.2924]], "relaxed_in": "r²SCAN+rVV10", "starting_structure": "a calculated one from the Alexandria database"}, "ground_state": {"method": "r²SCAN+rVV10", "program": "dft", "energy_above_hull_meV_per_atom": 20, "magnetic_order": "none"}, "run_times": {"this_property": ["r²SCAN+rVV10 single point with band energies, 3 runs (8 atoms, 49 k-points): from 9 s (bands at 1 k-point) to 14 s (bands at 31 k-points) on 4 vCPUs (Intel Xeon), summing to 35 s.", "r²SCAN+rVV10 single point with band energies, 4 runs (8 atoms, 49 k-points): from 5 s (bands at 191 k-points) to 16 s (bands at 320 k-points) on 16 vCPUs, summing to 37 s.", "BoltzTraP2, band interpolation and Boltzmann transport (8 atoms, 6 bands, 313 irreducible k-points): 9 s on 4 vCPUs (Intel Xeon).", "Together these used 13 vCPU-minutes."]}}